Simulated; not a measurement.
{"formula": "CaCrF5", "space_group": "P2_1/c", "property": "magnetic ground state among collinear orders", "method": {"name": "r²SCAN+U (U = 1 eV on Cr)", "program": "dft", "known_error": "On oxides and halides with a U in our tests, it told rightly whether a magnet has a net moment or is an antiferromagnet in 158 of 184, missed measured ordered moments by 0.3 μB on average, and gave an order to 10 of 11 that really have none. Its competing phases and elements may have used any of our builds. Put on one zero, their energies agreed within 0.13 meV per atom in nine of ten, but about one magnetic run in fifty ended in another state."}, "notes": ["The moments are spins alone, and a site's is that within a sphere whose radius is about 0.4 of its atom's shortest bond.", "In our tests on five chlorides and bromides, the gap in r²SCAN with a U was up to 1.5 eV too narrow. We have tested no fluoride, whose gap may be several eV too narrow."], "caution": "Some of these results are doubtful; see the notes after them.", "structure": {"cell": {"a": 5.44, "b": 10.102, "c": 7.498, "beta": 109.72}, "sites": [["Ca", "4e", 0.0312, 0.0204, 0.2551], ["Cr", "4e", 0.3919, 0.2459, 0.5996], ["F", "4e", 0.105, 0.122, 0.5556], ["F", "4e", 0.1466, 0.1123, 0.004], ["F", "4e", 0.3266, 0.6399, 0.362], ["F", "4e", 0.3617, 0.2007, 0.3412], ["F", "4e", 0.3844, 0.603, 0.8074]], "relaxed_in": "r²SCAN+U (U = 1 eV on Cr)", "starting_structure": "a calculated one from the Alexandria database"}, "values": {"magnetic_order": "ferromagnetic", "kind_of_order_is_decided_in_this_method": false, "net_moment_μB_per_formula_unit": 3.0, "magnetisation_T": 0.36, "site_moments_μB": {"Cr": 2.36}}, "ground_state": {"method": "r²SCAN+U", "program": "dft", "energy_above_hull_meV_per_atom": 9}, "notes_on_the_results": {"notes": ["The lowest orders that were compared lie within 1 meV per magnetic atom of each other, so in this method the crystal would order only below about 10 K, if at all, unless other pairs of spins couple more strongly.", "The magnetic order is undecided, since the lowest states are too close to rank with confidence. One of them has opposed spins and no net moment, and the values are for another. The pairs that F bridges at over 140° are Cr–F–Cr at 3.75 Å (149°).", "This is the lowest state found from 16 collinear starts. With the full k-points, and relaxed only where that promised a gain, the best other state, in which the share of Cr–Cr pairs that are opposed is all at 3.75 Å and 1/3 at 5.44 Å, lies within 0.1 meV per Cr of it. The gap depends on the order: in r²SCAN+U and on the same k-points, another state, with opposed spins and no net moment, has a gap that is 0.46 eV wider."]}}